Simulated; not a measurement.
{"formula": "Cd4Te2SeS", "space_group": "I-42m", "property": "point defect", "of": {"defect": "Te vacancy"}, "method": {"name": "DD-RSH-CAM supercell at one k-point, with the atoms held where r²SCAN+rVV10 left them after a search in PBEsol, and corrected for its size", "program": "VASP 6.6.1, with our DFT code for the band gap and the permittivities, and pydefect 0.10.1 for the correction", "known_error": "Seven anion vacancies' levels were 0.2 eV from measured ones on average."}, "notes": ["Charges from +2 to 0 were calculated, in a supercell of 48 atoms whose images lie 11.7 Å apart. There, at one mean-value k-point, away from Γ, VASP relaxed seven defect structures with PBEsol, and then, with r²SCAN+rVV10, the best at each charge that the defect held. A relaxation stops, often at its first step in the second functional, once it is predicted to gain under 4 meV more in the first or 8 meV in the second, and that gain is counted. One that runs out of steps may have up to 50 meV left. The size correction (after Kumagai and Oba) uses a static permittivity of 10.2 to 10.3 by axis.", "The remaining notes are on the crystal's structure and ground state.", "Without spin–orbit coupling, a narrow gap in r²SCAN+rVV10 of a compound of Sb, Te, Hg or Tl can be too wide as well as too narrow.", "With spin–orbit coupling a gap in r²SCAN+rVV10 is usually too narrow, so it needn't be nearer the real one than the gap without."], "caution": "Some of these results are doubtful; see the notes after them.", "values": {"host_band_gap_eV": 1.76, "stable_charges": [2, 0], "further_charges_may_be_stable": true, "transition_levels": [{"charges": "+2/0", "above_valence_band_eV": 1.12, "below_conduction_band_eV": 0.65}]}, "structure": {"cell": {"a": 6.262, "c": 12.422}, "sites": [["Cd", "8i", 0.2426, 0.2426, 0.3871], ["Te", "4d", 0, 0.5, 0.25], ["Se", "2a", 0, 0, 0], ["S", "2b", 0, 0, 0.5]], "relaxed_in": "r²SCAN+rVV10", "starting_structure": "a calculated one from the Alexandria database"}, "ground_state": {"method": "r²SCAN+rVV10", "program": "our DFT code", "energy_above_hull_meV_per_atom": 26, "magnetic_order": "none"}, "notes_on_the_results": {"notes": ["VASP then ran DD-RSH-CAM on three of the defect's structures and on the perfect cell, with the atoms held. Those are the states that were stable in r²SCAN or might become so, and the hybrid hasn't tested any other charge. The valence-band top is the perfect cell's highest level, moved by r²SCAN's step from its k-point to the true top, and the gap of 1.8 eV is DD-RSH-CAM's by our DFT code. These values leave out spin–orbit coupling, which narrows the ground state's gap by 0.21 eV. DD-RSH-CAM's share of exact exchange falls from 100% at short range to 14% at long range, which is the inverse of the crystal's electronic permittivity, and is half way between at 0.4 Å.", "As the Fermi level rises through the gap, the defect's charge goes from +2 to 0. (+2/0) lies 1.12 eV above the valence-band top and 0.65 eV below the conduction-band bottom. It takes more than one electron at once (negative U), and there the charge +1 lies 0.33 eV higher. No negative state was found to be stable in the gap.", "Counting from the valence-band top, the study from r²SCAN+rVV10's energies, in HSE06's gap of 1.4 eV, has (+2/0) at 0.73 eV. That puts (+2/0) 0.65 eV below HSE06's conduction-band bottom.", "At a charge of +2, its 4 nearest Cd (at first 2.79 Å away) move about 0.5 Å outwards. At a charge of 0, its 4 nearest Cd (at first 2.79 Å away) move by up to 0.5 Å outwards and 0.7 Å inwards.", "No run was made at a negative charge, since the search stops where PBEsol shows no level of the defect's own for more electrons, so such a state isn't ruled out."]}, "run_times": {"this_property": ["Our DFT code, r²SCAN DFPT permittivity and Born charges with their ground state (8 atoms, 5×5×5 k-mesh, 9×9×9 k-mesh for the density and further k-points of its own for the field's response): 2.9 min on 4 vCPUs (Intel Xeon 6975P-C).", "Our DFT code, RPA@r²SCAN dielectric matrix at one q-point with its ground state (8 atoms, 4 k-points, 1,016 empty bands, 150 eV screening cutoff): 25 s on 16 vCPUs (AMD EPYC).", "Our DFT code, DD-RSH-CAM single point (8 atoms, 75 k-points): 67 s on 16 vCPUs (AMD EPYC).", "Our DFT code, DD-RSH-CAM's screened stand-in single point with band energies (8 atoms, 75 k-points, bands at 1 k-point): 74 s on 16 vCPUs (Intel Xeon).", "Our DFT code, r²SCAN single point, 2 runs (8 atoms): 8 s (36 k-points) and 11 s (147 k-points) on 4 vCPUs (Intel Xeon).", "Our DFT code, r²SCAN single point with band energies, 3 runs (8 atoms): from 9 s (5×5×5 k-mesh, bands at 3 k-points) to 32 s (5×5×5 k-mesh, bands at 61 k-points) on 4 vCPUs (Intel Xeon), summing to 52 s.", "Our DFT code, HSE06 single point with band energies (8 atoms, 75 k-points, bands at 1 k-point): 85 s on 16 vCPUs (Intel Xeon).", "Our DFT code, r²SCAN DFPT Γ-point phonons, permittivity and Born charges with their ground state (8 atoms, 5×5×5 k-mesh, 9×9×9 k-mesh for the density and further k-points of its own for the field's response): 3.0 min on 4 vCPUs (Intel Xeon 6975P-C).", "pydefect, finite-size charge corrections, 8 runs: 2 to 3 s each on 4 vCPUs (AMD EPYC), summing to 18 s.", "Its runs, timed or not, include those on the perfect crystal, and the semilocal search for the defect's structures."]}}